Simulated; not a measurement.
{"formula": "TaNi15Cu4", "space_group": "P4/mmm", "property": "plasma frequency and Fermi velocity", "method": {"name": "r²SCAN", "program": "The DFT code and BoltzTraP2 26.3.1", "known_error": "In our tests on 28 metals, its plasma frequencies missed the measured ones by 13% in the median and were mostly too high, most of all in the magnets Fe and FeSn, at 1.7 and 2.6 times the measured."}, "notes": ["BoltzTraP2 interpolated the bands from 1600 irreducible k-points. The sums over the Fermi surface are at 300 K, without spin–orbit coupling. The plasma frequency is Drude's, unscreened. All electrons are taken to have one mean free path λ, which isn't calculated. Correlations that make electrons heavier are left out.", "These are the figures of the magnetic order that is given, and can change much with that order.", "The remaining notes are on the crystal's structure and ground state.", "r²SCAN can give a metal moments that are too large, or that the real one lacks, and can choose the wrong order."], "caution": "The crystal's structure or ground state is in some doubt; see the notes after the results.", "structure": {"cell": {"a": 3.545, "c": 17.45}, "sites": [["Ta", "1a", 0, 0, 0], ["Ni", "1c", 0.5, 0.5, 0], ["Ni", "2e", 0, 0.5, 0.5], ["Ni", "2h", 0.5, 0.5, 0.2047], ["Ni", "2h", 0.5, 0.5, 0.4019], ["Ni", "4i", 0, 0.5, 0.1051], ["Ni", "4i", 0, 0.5, 0.3033], ["Cu", "2g", 0, 0, 0.2056], ["Cu", "2g", 0, 0, 0.4016]], "relaxed_in": "r²SCAN", "starting_structure": "a calculated one from the Alexandria database"}, "values": {"plasma_frequency_eV": 3.21, "rms_fermi_velocity_1e5_m_per_s": 2.47, "resistivity_times_mean_free_path_1e-16_ohm_m2": 14.8, "lowest_plasma_frequency_eV": 2.39, "highest_plasma_frequency_eV": 3.55, "resistivity_times_mean_free_path_along_best_axis_1e-16_ohm_m2": 12.5, "resistivity_times_mean_free_path_along_worst_axis_1e-16_ohm_m2": 23.6, "spin_polarisation_of_current_percent": 29}, "ground_state": {"method": "r²SCAN", "program": "dft", "energy_above_hull_meV_per_atom": 44, "magnetic_order": "ferromagnetic", "kind_of_order_is_decided_in_this_method": false}, "notes_on_the_results": {"notes": ["The plasma frequency is 3.55 eV in the ab plane and 2.39 along c, with a root mean square of 3.21.", "The resistivity times λ is 12.5 × 10⁻¹⁶ Ω m² in the ab plane and 23.6 along c, with a harmonic mean of 14.8.", "The mean plasma frequency is 2.58 eV for the majority spin and 1.92 eV for the minority spin, which add in squares. In these sums the two spins have 0.15 and 0.56 states per eV and atom, with root-mean-square velocities of 4.28 and 1.66 × 10⁵ m/s. With one relaxation time, the current's spin polarisation is 29%, in favour of the majority spin.", "The remaining notes are on the crystal's structure and ground state.", "The magnetic order is undecided, since the lowest states are too close to rank with confidence."]}, "run_times": {"this_property": ["r²SCAN single point with band energies, 24 runs (20 atoms, 968 k-points, spin-polarised): from 53 s (bands at 112 k-points) to 3.2 min (bands at 200 k-points) on 16 vCPUs, summing to 52 min.", "BoltzTraP2, band interpolation and Boltzmann transport, 5 runs (20 atoms): from 8 s (38 bands, 112 irreducible k-points) to 33 s (39 bands, 1,600 irreducible k-points) on 4 vCPUs, summing to 89 s.", "Together these used 14 vCPU-hours."]}}